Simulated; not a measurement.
{"formula": "CsTi3Bi5", "space_group": "P6/mmm", "property": "relaxed structure and ground state", "method": {"name": "revPBE", "program": "dft", "in_general": "The crystal is relaxed with density functional theory in a plane-wave PAW code, using revPBE, a GGA functional, with spin. DFT starts from a learned potential's guess (PET-MAD or PET-OMat) where that lies near the starting structure, and from the starting structure too where the guess goes far. A few collinear magnetic orders are tried wherever a moment survives, and the relaxation keeps the starting symmetry unless such an order lowers it. All this is at 0 K, for perfectly ordered crystals, without zero-point energy, spin–orbit coupling, a Hubbard U or long-range dispersion forces."}, "values": {"volume_Å3_per_atom": 34.38, "density_g_per_cm3": 7.09, "formation_energy_eV_per_atom": -0.315, "band_gap_eV": 0.0, "magnetic_order": "none"}, "structure": {"cell": {"a": 5.861, "c": 10.4}, "sites": [["Cs", "1a", 0, 0, 0], ["Ti", "3g", 0.5, 0, 0.5], ["Bi", "1b", 0, 0, 0.5], ["Bi", "4h", "1/3", "2/3", 0.2628]], "relaxed_in": "revPBE", "starting_structure": "a calculated one from the Open Quantum Materials Database", "before_relaxation": {"space_group": "P6/mmm", "cell": {"a": 5.799, "c": 9.372}, "sites": [["Cs", "1a", 0, 0, 0], ["Ti", "3g", 0.5, 0, 0.5], ["Bi", "1b", 0, 0, 0.5], ["Bi", "4h", "1/3", "2/3", 0.2387]]}}, "notes_on_the_results": {"notes": ["Relaxed CsTi₃Bi₅: space group P6/mmm, 9 atoms in the primitive cell, 34.38 Å³ per atom, 7.09 g/cm³", "Neighbours: Cs has 12 Bi at 4.35 Å [2 more Bi at 5.20 Å]. Ti has 4 Ti at 2.93 Å and 6 Bi (2 at 2.93 and 4 at 2.99 Å). Bi1 has 6 Ti at 2.93 Å. Bi2 has 3 Ti at 2.99 Å, 3 Bi at 3.38 Å and 3 Cs at 4.35 Å [3 more Bi at 4.19 Å].", "Formation energy: −0.315 eV per atom, from bcc Cs (space group Im-3m), hcp Ti (space group P6_3/mmc) and rhombohedral Bi (space group R-3m).", "Magnetism: no moments. No lower state came from starting with parallel or opposed spins.", "Band gap (revPBE): none, so it is a metal. The density of states at the Fermi level, averaged over about 0.1 eV, is 0.60 per eV per atom."]}, "run_times": {"this_calculation": ["The learned potential PET-MAD, first guess at the structure, which DFT may not use (9 atoms): 19 s on 4 vCPUs (AMD EPYC).", "revPBE single point, 8 runs: from 15 s (9 atoms, 144 k-points, light settings) to 45 s (18 atoms, 72 k-points, spin-polarised, light settings) on 4 vCPUs (Intel Xeon), summing to 3.7 min.", "revPBE single point, 2 runs (18 atoms, 72 k-points, spin-polarised, light settings): 31 to 74 s each on 16 vCPUs (Intel Xeon).", "revPBE relaxation (9 atoms, 196 k-points, 6 steps): 47 s on 4 vCPUs (Intel Xeon).", "revPBE single point with band energies (9 atoms, 196 k-points, bands at 88 k-points): 27 s on 4 vCPUs (Intel Xeon).", "Together these used 49 vCPU-minutes."]}}